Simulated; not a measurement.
{"film": "amorphous In–Ga oxide (In:Ga = 3:1)", "defect": "an oxygen vacancy", "method": "Plane-wave PAW DFT in VASP 6.6.1, with the potentials In_d, Ga_d_GW, Zn, O and H, at 450 eV, in a periodic amorphous cell of about 72 metal atoms, made self-consistent at the one k-point (¼, ¼, ¼). Each run begins with a rough one in PBEsol, which in a charged cell gives a BRMIX warning, as it starts from neutral atoms. Every run is a single point at a structure that r²SCAN relaxed in our DFT code, in a cell that a learned potential had quenched. A defect's structure is a minimum from a search about one site. It needn't be the lowest there, nor its charge the stable one. The cell has one defect for about 100 O, and a uniform background cancels any charge. Its O are matched to the perfect film's by the least movement, which also names any vacant site, and a distance from the defect is from the nearest of that site and its H. r²SCAN and LAK are meta-GGAs, and HSE06 is a screened hybrid. A shift is a core electron's binding energy, as XPS sees it, less its element's mean in the perfect cell. An initial-state shift has no hole, and is that of the depth of r²SCAN's 1s level, for the metals too. A shift with the hole comes from the cost in total energy of taking an electron from one atom's O 1s, In 3d, Ga 2p or Zn 2p shell and out of the cell, while the valence electrons relax, without spin, and the atoms and the other core electrons are held. That cost less the 1s level's depth is set against its mean over eight O, or two atoms of that metal, drawn at random from the perfect cell, and the difference is added to the initial-state shift. A defect's cell is aligned with the perfect one on the levels of the half of the atoms that lie furthest from the defect. The atoms described are any hydroxyl's O, the nearest metal to any H on metal and, where electrons are trapped, the nearby metal or pair of metals whose spheres gain most s electrons in r²SCAN. Beside an H, those must also match the metals that hold the electrons in our DFT code. If that leaves no O or no metal, the most changed one is added, which is that within 4 Å whose 1s level the defect moves most, up or down. In, Ga and Zn count as bonded to O within 2.65, 2.35 and 2.5 Å, and to H within 2.45, 2.2 and 2.25, and H to O within 1.3.", "film's_making": "The film is modelled by 8 cubic, periodic and stoichiometric cells of 180 atoms, with no surface and no hydrogen of their own. A learned potential cooled each from a melt, at 10 K/ps from 1,900 to 700 K, at no pressure. r²SCAN relaxed the cells to zero pressure, though a cube keeps a shear stress of about 1 GPa, and aged them: it put a vacancy (neutral, and +2) or a proton at each O, or a hydride beside each metal atom, relaxed, undid that and relaxed again, and kept any form that was over 0.04 eV lower with no O–O or metal–metal bond. A wider search can still find lower ones. A sputtered or ALD film isn't made so, and its structure may differ.", "known_errors": "An initial-state shift can have the wrong sign beside a defect: in our first 450 or so defects, r²SCAN's hole added 0.4 to 1.0 eV at a hydroxyl, and took 0.3 to 1.0 eV from a metal with trapped electrons, 0.2 ± 0.1 from a hydride's metal and 0.1 ± 0.2 from an O beside a vacancy. Beside a charged defect that was alone, with no free carriers, the shifts would be roughly 0.2 eV higher for each positive charge and lower for each negative one, which can be 100% of them, and that isn't added. The few drawn atoms leave the zero of the shifts with a hole unsure by about 0.04 eV, or 8% of a shift of 0.5 eV. In five defects' cells, a cutoff of 600 eV or four k-points moved r²SCAN's shifts by at most 0.01 eV, or 2% of their mean size. Between gases, such shifts were within about 5% of those of PySCF with all electrons, though each metal had only two or three gases. No larger cell was tried, and no second code has repeated a film.", "lab_check": "Against hydroxyls' measured O 1s shifts in eight crystalline hydroxides and oxyhydroxides, r²SCAN's were 14% (0.16 eV) off on average, mostly too small, which passes our bar of 25%. LAK's and HSE06's were 12% off. In amorphous InGaZnO₄, ZnGa₂O₄ and ZnAl₂O₄, seven separations of O 1s from a metal's line, less the same in that metal's own oxide, were 92% (0.23 eV) off in r²SCAN, which misses that bar, though the sources themselves scatter by 0.1 to 0.3 eV. The shifts of metal–metal bonds in GaSe and InSe had the right sign and were 33% too small, but are too few for a test. No shift at a vacancy or a hydride was checked.", "series": "XPS shifts: oxygen vacancies in amorphous In–Ga oxide (In:Ga = 3:1)", "cell": {"name": "cell 7, site 99", "atoms_with_no_defect": "In54 Ga18 O108", "side_Å": 13.26, "film's_density_g/cm³": 6.51}, "charge": "0", "metals_about_the_vacant_site_in_the_perfect_film": "In3", "atoms_within_4_Å_of_the_defect_or_described_below,_by_their_numbers_in_this_cell,_xyz_in_Å": "the vacant site: 0.00 0.00 0.00; In 36: -1.26 -0.99 -0.14; In 42: 1.62 -0.74 0.43; In 12: 0.31 1.61 -1.55; O 175: -1.61 0.61 -1.69; O 82: 2.15 0.94 -0.67; O 99: 1.56 -0.28 2.49; O 173: -0.70 -2.07 -2.02; O 100: 1.64 -2.89 -0.33; O 150: -1.38 -3.08 0.63; O 135: -1.43 2.87 1.32; O 80: -3.29 -0.93 0.66; O 166: 0.88 3.36 -0.44; O 154: -1.37 -1.29 3.07; Ga 63: 0.42 -1.55 3.24; O 145: 1.39 0.79 -3.42; In 34: -1.17 -0.72 -3.54; Ga 61: 0.34 -3.77 0.80; O 108: 3.63 -1.39 0.69", "about_this_form": ["In r²SCAN this form's highest filled level lies 0.3 to 0.7 eV under the conduction edge. "], "atoms": [{"line": "O 1s of atom 175", "is": "the most changed O within 4 Å", "neighbours_(and_how_many_O_each_metal_has)": "In at 2.17 Å (5 O), In at 2.19 Å (5 O), In at 2.26 Å (4 O), In at 2.32 Å (5 O)", "from_the_defect_Å": 2.41, "in_the_perfect_film": "In at 2.10 Å (5 O), In at 2.20 Å (5 O), In at 2.24 Å (5 O), In at 2.36 Å (6 O)", "moved_from_there_Å": 0.29, "initial-state_shift_in_r²SCAN_eV": 0.68, "of_which_the_change_from_the_perfect_film_eV": 0.45, "shift_with_the_hole_eV": {"r²SCAN": 0.18, "LAK": 0.15, "HSE06": 0.19}}, {"line": "In 3d of atom 36", "is": "a metal with a share of the trapped electrons", "neighbours": "O at 2.18, 2.22, 2.24 and 2.26 Å; nearest metal In at 2.94 Å", "from_the_defect_Å": 1.61, "in_the_perfect_film": "O at 2.06, 2.10, 2.15, 2.16 and 2.20 Å; nearest metal In at 3.19 Å", "moved_from_there_Å": 0.53, "s_electrons_gained_in_r²SCAN": 0.14, "initial-state_shift_in_r²SCAN_eV": 0.44, "of_which_the_change_from_the_perfect_film_eV": 0.58, "shift_with_the_hole_eV": {"r²SCAN": -0.21, "LAK": -0.2, "HSE06": -0.26}}, {"line": "In 3d of atom 42", "is": "a metal with a share of the trapped electrons", "neighbours": "O at 2.08, 2.11, 2.13 and 2.28 Å; nearest metal In at 2.94 Å", "from_the_defect_Å": 1.83, "in_the_perfect_film": "O at 2.05, 2.08, 2.11, 2.12 and 2.24 Å; nearest metal Ga at 3.15 Å", "moved_from_there_Å": 0.3, "s_electrons_gained_in_r²SCAN": 0.07, "initial-state_shift_in_r²SCAN_eV": 0.15, "of_which_the_change_from_the_perfect_film_eV": 0.35, "shift_with_the_hole_eV": {"r²SCAN": -0.38, "LAK": -0.42, "HSE06": -0.42}}], "other_atoms_within_4_Å": {"columns": "the atom (and its neighbours), its distance from the defect in Å, its initial-state shift in r²SCAN, and the change in that from the perfect film, in eV", "rows": ["In 12 (5 O, was 6 O) 2.26 0.59 0.25", "O 82 (In3, was In4) 2.44 -0.14 0.20", "O 99 (In2Ga) 2.95 -0.11 0.03", "O 173 (In4) 2.98 0.34 -0.03", "O 100 (In2Ga2) 3.35 0.46 -0.08", "O 150 (In2Ga) 3.43 -0.03 -0.07", "O 135 (In2Ga) 3.47 -0.08 0.05", "O 80 (In3Ga) 3.48 0.21 -0.01", "O 166 (In3Ga) 3.50 -0.02 -0.07", "O 154 (In2Ga) 3.60 -0.08 0.09", "Ga 63 (4 O) 3.61 -0.27 0.04", "O 145 (In4) 3.78 0.10 0.06", "In 34 (5 O) 3.79 -0.21 0.17", "Ga 61 (4 O) 3.87 0.03 -0.01", "O 108 (In2Ga) 3.95 0.05 -0.14"]}, "initial-state_shifts_in_r²SCAN_of_the_cell's_107_O": {"mean_change_from_the_perfect_film_of_the_12_within_4_Å_eV": 0.04, "greatest_eV": {"here": 0.95, "at_the_same_sites_in_the_perfect_film": 0.94}, "number_over_+0.8_eV": {"here": 2, "at_the_same_sites_in_the_perfect_film": 2}}, "mean_seconds_for_one_hole_on_16_vCPUs,_with_the_last_two_starting_from_r²SCAN's_orbitals": {"the start in PBEsol": 265, "r²SCAN": 433, "LAK": 693, "HSE06": 2935}, "run_times": ["r²SCAN ground state, with core levels and field gradients, in VASP, 2 runs (179 to 180 atoms): 654 to 833 s each on 16 vCPUs (AMD EPYC, Intel Xeon).", "single points with a core hole in r²SCAN, then LAK, then HSE06, in VASP, 3 runs (179 atoms): 4,045 to 4,569 s each on 16 vCPUs (AMD EPYC).", "LAK ground state, with core levels and field gradients, in VASP (179 atoms): 659 s on 16 vCPUs (AMD EPYC).", "HSE06 ground state, with core levels and field gradients, in VASP (179 atoms): 2,998 s on 16 vCPUs (AMD EPYC)."]}